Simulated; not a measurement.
{"formula": "K2MoF5", "space_group": "C2/c", "property": "refractive index and optical absorption", "method": {"name": "r²SCAN+U by independent particles, moved to HSE06's gap, without excitons, local fields, phonons or spin–orbit coupling", "program": "dft", "known_error": "We have no test on magnets, and in our tests on 54 other crystals with direct gaps over 1.2 eV, it missed the refractive index measured below the gap by 3% on average."}, "notes": ["In a magnet one shift for all transitions is crude, and those within an ion's own shell, which colour many such crystals, are missing.", "The onsets share the error of HSE06's gap. In our one test on a magnet of a 4d or 5d metal HSE06's gap was about 2 eV wider than the measured one, and in 44 magnetic insulators of 3d metals it missed by 0.7 eV on average.", "The remaining notes are on the crystal's structure and ground state.", "The gap in r²SCAN+U may be too narrow, but a U on Mo or W can also open a gap in a crystal that is really a metal.", "r²SCAN+U can choose the wrong magnetic order, or give one to a crystal that really has none."], "caution": "The crystal's structure or ground state is in some doubt; see the notes after the results.", "values": {"refractive_index_at_long_wavelengths": 1.48, "electronic_permittivity": 2.2, "refractive_index_at_589_nm": 1.49, "refractive_index_at_589_nm_by_polarisation": {"along c": 1.48, "along b": 1.5, "perpendicular to the bc plane": 1.5}, "birefringence_at_long_wavelengths": 0.019, "birefringence_at_589_nm": 0.019, "abbe_number": 59, "onset_of_direct_absorption_at_1_per_μm_eV": 5.07, "onset_above_band_gap_eV": 1.06, "onset_of_direct_absorption_at_10_per_μm_eV": 5.14, "direct_absorption_at_589_nm_per_μm": 0, "efficiency_of_an_ideal_solar_cell_0.5_μm_thick_by_direct_absorption_percent": 0.0}, "structure": {"cell": {"a": 12.22, "b": 6.037, "c": 8.068, "beta": 109.14}, "sites": [["K", "8f", 0.1724, 0.4723, 0.3365], ["Mo", "4a", 0, 0, 0], ["F", "4e", 0, 0.1, 0.25], ["F", "8f", 0.1269, 0.2369, 0.5891], ["F", "8f", 0.1317, 0.2253, 0.0403]], "relaxed_in": "r²SCAN+U (U = 2.7 eV on Mo)", "starting_structure": "a calculated one from the Alexandria database"}, "ground_state": {"method": "r²SCAN+U", "program": "dft", "energy_above_hull_meV_per_atom": 0, "magnetic_order": "antiferromagnetic"}, "notes_on_the_results": {"notes": ["Every transition is moved down by 0.11 eV, which makes the least direct gap 4.04 eV, as in HSE06. The band gap in HSE06 is 4.01 eV, and without phonons nothing is absorbed between the two.", "The transition across r²SCAN+U's least direct gap, at Γ, is forbidden or nearly so: its Kane energy 2|p|²/m is under 0.01 eV. No transition at that point up to 3.0 eV higher has a mean Kane energy of 1 eV.", "Direct absorption that is under 1 per μm, but can still matter in a thick piece, begins at the least direct gap of 4.04 eV.", "Some polarisation reaches 1 per μm at 4.68 eV, but from 5.53 to 6.04 eV none does, and only at 6.98 eV do they all. The first polarisation lies along c and the last at 36° from a, 72° apart. In between, the strongest absorption falls back to 0.38 per μm, at 4.92 eV.", "Up to 11 eV, the mean ε₂, smoothed by 0.1 eV, has peaks of 0.18 at 5.1 eV, 2.0 at 8.5 eV, 2.6 at 9.7 eV and 2.3 at 10.4 eV.", "The mean indices, the absorption, its onsets and the efficiency are from n and k averaged over the three principal polarisations, whose permittivities are the eigenvalues of the complex tensor. The electronic permittivity is the mean of those eigenvalues in the static limit, and so needn't be the mean index squared.", "The remaining notes are on the crystal's structure and ground state.", "In rougher runs, whose k-points may differ, another magnetic order lies only 2.5 meV per Mo above the one that is given, and has a gap in r²SCAN+U that is about 0.3 eV narrower."]}, "run_times": {"this_property": ["HSE06 single point with band energies (16 atoms, 3×3×3 k-mesh, bands at 5 k-points, spin-polarised): 23 s on 16 vCPUs (AMD EPYC).", "PBEsol+U single point (16 atoms, 15 k-points, spin-polarised): 10 s on 4 vCPUs (Intel Xeon 6975P-C).", "HSE06 single point (16 atoms, 3×3×3 k-mesh, spin-polarised): 14 s on 16 vCPUs (AMD EPYC).", "r²SCAN+U single point with independent-particle optics (16 atoms, 144 k-points, 72-point k-mesh for the optics, 134 bands, k·p interpolation between the k-points, spin-polarised): 90 s on 16 vCPUs (Intel Xeon).", "r²SCAN+U single point with independent-particle optics (16 atoms, 144 k-points, 1 k-point for the optics, 41 empty bands, spin-polarised): 63 s on 16 vCPUs (Intel Xeon).", "Together these used 51 vCPU-minutes."]}}